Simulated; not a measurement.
{"formula": "Sc4NiPd2", "space_group": "R-3m", "property": "optical response and colour of a metal", "method": {"name": "r²SCAN", "program": "dft", "known_error": "In our tests on 21 metals, its reflectance near 633 nm missed the measured one by 4 percentage points in the median, but by 19 to 28 in copper, TiN and AuAl₂, and in an earlier test by 38 in VN."}, "notes": ["The spectrum is that of independent particles, without local fields or spin–orbit coupling. The free electrons' damping isn't calculated, but taken as 0.1 eV. The transitions between bands are smeared by 0.1 eV, and their lifetimes, which would smooth peaks and dips, are left out.", "A reflectance is a flat surface's at normal incidence, and the colour is that of its mirror reflection in daylight. They and ε are means over polarisations. The film is free-standing and has that mean ε, and the sunlight is AM1.5G. The sphere is far smaller than the wavelength, and a value for a range is a mean over photon energy. The dip is the lowest clear local minimum from 390 to 750 nm, and its place is only rough.", "The lowest plasmon is taken as the first energy at which ε₁ rises through zero with an ε₂ under 2, or under 5 if that zero is sharp. The strongest peak of energy loss can lie far higher. Over 8 eV ε₁ often grazes zero, so the plasmon can be many eV wide, and another zero could have counted. Its energy hasn't been tested against measurement."], "structure": {"cell": {"a": 4.558, "c": 22.362}, "sites": [["Sc", "6c", 0, 0, 0.1245], ["Sc", "6c", 0, 0, 0.3753], ["Ni", "3a", 0, 0, 0], ["Pd", "6c", 0, 0, 0.2524]], "relaxed_in": "r²SCAN", "starting_structure": "a calculated one from the Alexandria database"}, "values": {"unscreened_plasma_energy_of_free_electrons_eV": 3.61, "least_unscreened_plasma_energy_over_polarisations_eV": 3.39, "polarisation_of_plasmon_and_onset": "none, as they are those of the mean ε", "lowest_plasmon_eV": 11.54, "interband_onset_eV": null, "reflectance_percent": {"450 nm": 35, "550 nm": 39, "633 nm": 51, "650 nm": 53}, "permittivity_at_633_nm": {"ε1": -3.6, "ε2": 9.8}, "dip_in_reflectance": {"wavelength_nm": 480, "reflectance_percent": 34}, "interband_ε2": {"0.5 eV": 64, "0.75 eV": 61, "1 eV": 37, "1.25 eV": 21, "1.5 eV": 15, "2 eV": 9.2, "3 eV": 8.8, "5 eV": 7.5}, "plasmonic_quality_−ε1/ε2_at_633_nm": 0.37, "colour_CIELAB": {"L*": 70, "a*": 8, "b*": 8, "C*": 12}, "sunlight_absorbed_by_an_opaque_piece_percent": 44, "daylight_through_a_10_nm_film_percent": 46, "width_of_hyperbolic_range_eV": 0.0, "absorption_of_a_small_sphere_in_water_um2_per_um3": {"400 to 700 nm": 23, "700 to 1350 nm": 7.0}, "mean_interband_ε2_from_800_to_2500_nm": 39}, "ground_state": {"method": "r²SCAN", "program": "dft", "energy_above_hull_meV_per_atom": 69, "magnetic_order": "none"}, "notes_on_the_results": {"notes": ["The free electrons' plasma energy is 3.61 eV (3.7 across c and 3.4 along c). The mean ε₁ first rises through zero at 2.28 eV, but with an ε₂ of 7.7 that is too damped to count as a plasmon. The lowest zero that is sharp, or has little loss, is the plasmon at 11.54 eV.", "Up to 8 eV, the mean ε₂ of the transitions between bands has local peaks of 11 at 4.5 eV and 9.9 at 5.9 eV. It is already over 1 at 0.3 eV, the lowest energy that is looked at, so no onset is given. A clear window, in which it stays under 1 just above the plasmon, is looked for only where the plasmon lies under 5 eV.", "Between 0.5 and 5 eV, a small sphere of it in water absorbs with its most prominent peak at 2.20 eV, where its cross-section for each volume is 27 μm² per μm³ and ε is −1.6 + 8.0i for the polarisation that absorbs most. By 5 eV that cross-section has risen further, to 69. The sphere's plasmon needs ε₁ near −3.5 and a small ε₂.", "From 0.40 eV to 0.67 eV, ε₁ is negative for one polarisation and positive for another, and that is the widest of several such stretches. But to count as hyperbolic it has to be larger in size than ε₂ in both, and no such range is 0.05 eV wide. Within that stretch it comes nearest at 0.49 eV, where ε is −18 + 70i across c and 12 + 83i along c."]}, "run_times": {"this_property": ["r²SCAN single point with independent-particle optics (7 atoms, 500 k-points, 125 bands, k·p interpolation between the k-points): 83 s on 4 vCPUs (Intel Xeon)."]}}